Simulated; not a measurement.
{"formula": "CuNiMnSe4", "space_group": "Imma", "property": "relaxed structure and formation energy", "method": {"name": "r²SCAN", "program": "dft", "known_error": "On magnetic metals in our tests, it missed measured formation enthalpies by 0.08 eV per atom and volumes by 2% on average. Its competing phases and elements may have used any of our builds. Put on one zero, their energies agreed within 0.13 meV per atom in nine of ten, but about one magnetic run in fifty ended in another state."}, "notes": ["A learned potential took the relaxation's first steps, and DFT finished it. No distortion of lower symmetry was looked for, except any that an order of spins or orbitals brings, so the crystal may be unstable against one.", "The hull is built from a list of measured and predicted phases of these elements, in the same method. Most of those were relaxed by a learned potential and then loosely by DFT, which in a few left the potential's cell as it was.", "In our tests the cohesive energies of 22 transition metals missed by 0.4 eV per atom on average, and a compound carries its elements' errors in proportion.", "The states at the Fermi level are averaged over about 0.1 eV.", "A label such as Se1 counts that element's sites, in the structure's order.", "Our list of phases has no other structure of this formula, so none was compared.", "Without a U, r²SCAN can turn an insulating sulfide or selenide with moments into a metal, as r²SCAN did GaV₄S₈ in our tests, though most such metals had no gap in HSE06 either.", "r²SCAN can give a metal moments that are too large, or that the real one lacks, and can choose the wrong order."], "structure": {"cell": {"a": 7.226, "b": 7.263, "c": 10.299}, "sites": [["Cu", "4e", 0, 0.25, 0.6226], ["Ni", "4a", 0, 0, 0], ["Mn", "4c", 0.25, 0.25, 0.25], ["Se", "8h", 0, 0.0114, 0.2385], ["Se", "8i", 0.2287, 0.25, 0.006]], "relaxed_in": "r²SCAN", "before_relaxation": {"source": "a calculated one from the Alexandria database", "space_group": "Imma", "cell": {"a": 7.176, "b": 7.329, "c": 10.21}, "sites": [["Cu", "4e", 0, 0.25, 0.6246], ["Ni", "4a", 0, 0, 0], ["Mn", "4c", 0.25, 0.25, 0.25], ["Se", "8h", 0, 0.0176, 0.2388], ["Se", "8i", 0.2264, 0.25, 0.0097]]}}, "values": {"formation_energy_eV_per_atom": -0.476, "energy_above_hull_meV_per_atom": 18, "cohesive_energy_eV_per_atom": 3.6, "band_gap_eV": 0.0, "states_at_fermi_level_per_eV_per_atom": 0.41, "unenhanced_sommerfeld_coefficient_mJ_per_K2_per_mol_of_atoms": 0.96, "density_g_per_cm3": 6.06, "volume_Å3_per_atom": 19.3, "magnetic_order": "ferromagnetic", "kind_of_order_is_decided_in_this_method": true, "net_moment_μB_per_formula_unit": 4.05, "dimensions_of_bonding": 3, "is_polar": false, "nearest_neighbours_Å": {"Cu–Se": 2.37, "Ni–Se": 2.46, "Mn–Se": 2.51}, "neighbours": {"Cu": "4 Se (2 at 2.37 and 2 at 2.38 Å) [CuSe₄ tetrahedron]", "Ni": "6 Se at 2.46 Å [NiSe₆ octahedron, angles 85 to 95°]", "Mn": "6 Se (4 at 2.51 and 2 at 2.52 Å) [MnSe₆ octahedron, angles 85 to 95°]", "Se1": "1 Cu at 2.38 Å, 1 Ni at 2.46 Å and 2 Mn at 2.51 Å", "Se2": "1 Cu at 2.37 Å, 2 Ni at 2.46 Å and 1 Mn at 2.52 Å"}, "shortest_distances_of_other_pairs_Å": {"Mn–Mn": 3.61, "Ni–Ni": 3.63, "Ni–Mn": 3.63}, "lowest_mixture_of_other_formulas": [{"formula": "CuMn2Se4", "space_group": "Fd-3m", "share_of_atoms": 0.5, "formation_energy_eV_per_atom": -0.651, "structure_is_by_analogy": true}, {"formula": "CuNi2Se4", "space_group": "Fd-3m", "share_of_atoms": 0.5, "formation_energy_eV_per_atom": -0.337, "structure_is_from": "Alexandria"}], "energy_above_that_mixture_meV_per_atom": 18}, "notes_on_the_results": {"notes": ["Through its 4 Se, Cu shares corners with 6 Ni and 6 Mn. Through its 6 Se, Ni shares edges with 2 Ni and 4 Mn, and corners with 6 Cu. Through its 6 Se, Mn shares edges with 4 Ni and 2 Mn, and corners with 6 Cu.", "The formation energy is relative to fcc Cu, ferromagnetic fcc Ni, antiferromagnetic δ-Mn (lower in r²SCAN than its usual form) and trigonal Se.", "The relaxed crystal is itself among the listed phases, one from Alexandria."]}, "run_times": {"relaxation_and_ground_state": ["The learned potential PET-OMat, first guess at the structure, which DFT may not use (14 atoms): 8 s on 4 vCPUs (AMD EPYC).", "r²SCAN single point, 2 runs (14 atoms, 48 k-points, spin-polarised): 24 s each on 4 vCPUs (AMD EPYC).", "r²SCAN single point, 16 runs (spin-polarised): from 11 s (14 atoms, 6×6×6 k-mesh, light settings) to 76 s (28 atoms, 108 k-points, light settings) on 16 vCPUs (AMD EPYC), summing to 10 min.", "r²SCAN relaxation, 5 runs (14 atoms, spin-polarised): from 21 s (5×5×5 k-mesh, 6 steps) to 44 s (7×7×7 k-mesh, 4 steps) on 16 vCPUs (AMD EPYC), summing to 2.5 min.", "r²SCAN single point with band energies, 3 runs (14 atoms, 7×7×7 k-mesh, spin-polarised): from 22 s (bands at 24 k-points) to 50 s (bands at 153 k-points) on 16 vCPUs (AMD EPYC), summing to 95 s.", "Together these used 3.9 vCPU-hours."]}}